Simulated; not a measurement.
{"title": "Cd dissolved in MoP", "series": ["Cd in conducting borides, oxides and phosphides, between the sites", "Cd in conducting borides, oxides and phosphides, on a metal's site", "Cd in conducting borides, oxides and phosphides, on a non-metal's site", "Guests in MoP, between the sites", "Guests in MoP, on the Mo site", "Guests in MoP, on the P site"], "method": "Plane-wave PAW DFT in our DFT code, in a neutral periodic cell of the ideal crystal, of fixed size, at 0 K, with no zero-point energy or spin–orbit coupling. The learned potential PET-OMat-S 1.0 proposed starting structures, and gives none of the values. r²SCAN relaxed them with quicker settings: a 2×2×2 k-mesh, a smearing of 0.2 eV, coarser grids, larger cores for a host's late metals, and plane waves that fade out around 390 eV. r²SCAN's energies are single points at those structures, on a 5×5×5 mesh (interpolated from a coarser one) with that cutoff at 450 eV and a search for lower electronic and magnetic states, and are extrapolated from a smearing of 0.1 eV to none. PBEsol, RPBE and optB86b-vdW gave single points on the coarse mesh, with spin only where r²SCAN has moments and with those structures stretched to each one's own lattice, and take r²SCAN's correction for the mesh.", "definitions": "A solution energy is that of putting one guest atom in the crystal, and is positive where that costs energy. The guest comes from hexagonal close-packed Cd. A removed host atom goes to a reservoir at either of two limits. Each is where the host meets that pure element (body-centred cubic Mo; black P) or, if that comes first, where the other element's vacancies cost nothing. Each method has its own limits, which are named as in r²SCAN. These are outer bounds, which ignore antisites, the host's other compounds and any that the guest would form. A relaxation volume is by how much the defect would swell the crystal at a fixed shape (which the bulk modulus also assumes), from the cell's pressure. The strain energy is roughly what that swelling would take off the solution energy, and hasn't been taken off. A route's highest saddle includes the making of any vacancy, and so is its activation energy in equilibrium, along its easiest direction. Routes and sites that aren't listed aren't compared, and may be lower.", "known_errors": "These solution energies haven't been checked against measurements. Interstitials' barriers in compounds haven't been checked against measurements. In compounds, activation energies were on average 51% off the measured ones, and 9 of 10 were too high. That misses our mark for the values. In tests, a final mesh 1.6 times as dense moved 9 solution energies by 0.03 eV on average (0.9% of their size, and 0.06 eV at most). Cells of twice the size moved 15 solution energies by 0.05 eV on average (1.4% of their size, and 0.19 eV at most). VASP in our DFT code's place moved 9 solution energies by 0.01 eV on average (0.3% of their size, and 0.03 eV at most).", "doubts": ["Some of these results are doubtful; see the notes after them."], "host": {"name": "MoP", "structure": "WC type", "space_group": "P-6m2 (187)", "r²SCAN lattice constants, Å": [3.236, 3.236, 3.181], "r²SCAN bulk modulus, GPa": 233, "supercell": "128 sites, at least 12.73 Å from their images", "formation energy, eV per atom": {"r²SCAN": -0.71, "PBEsol": -0.76, "RPBE": -0.63, "optB86b-vdW": -0.69}, "r²SCAN mean Bader charges, e": {"Mo": 0.81, "P": -0.81}, "r²SCAN chemical potentials, in eV from the pure elements'": {"Mo-rich": {"Mo": 0.0, "P": -1.41}, "P-rich": {"Mo": -1.41, "P": 0.0}}}, "sites": {"on the Mo site": {"solution energy, eV": {"against pure Mo": {"r²SCAN": 3.7, "PBEsol": 3.82, "RPBE": 3.69, "optB86b-vdW": 3.67}, "Mo-rich": {"r²SCAN": 3.7, "PBEsol": 3.82, "RPBE": 3.69, "optB86b-vdW": 3.67}, "P-rich": {"r²SCAN": 2.28, "PBEsol": 2.3, "RPBE": 2.43, "optB86b-vdW": 2.3}}, "agreement": "r²SCAN, PBEsol, RPBE and optB86b-vdW put its value against pure Mo from 3.67 to 3.82 eV, a spread of 4% of r²SCAN's value.", "in r²SCAN": {"guest's nearest atoms' distances, Å": {"P": [2.59, 2.59, 2.59, 2.59, 2.59, 2.59], "Mo": [3.19, 3.19, 3.25, 3.26, 3.26, 3.26, 3.26, 3.26]}, "guest's Bader charge, e": 0.66, "guest's Bader volume, Å³": 14.0, "guest's moment, μB": 0.0, "relaxation volume, Å³": 9.2, "those distances in the perfect crystal, Å": {"P": [2.45, 2.45, 2.45, 2.45, 2.45, 2.45], "Mo": [3.18, 3.18]}, "guest's distance from the site, Å": 0.0, "largest move of a host atom, Å": 0.14, "strain energy of the fixed cell, eV": 0.03, "atoms around the guest (x y z from it, Å)": "P -1.69 -0.98 1.70; P 0.00 1.96 1.70; P -1.69 -0.98 -1.70; P 0.00 1.95 -1.70; P 1.70 -0.98 -1.70; P 1.70 -0.98 1.70; Mo 0.00 0.00 3.19; Mo 0.00 0.00 -3.19; Mo -1.62 2.82 0.00; Mo -3.26 -0.01 0.00; Mo -1.63 -2.82 0.00; Mo 1.63 2.82 0.00; Mo 1.64 -2.82 0.00; Mo 3.26 -0.01 0.00"}}, "on the P site": {"solution energy, eV": {"against pure P": {"r²SCAN": 4.03, "PBEsol": 3.97, "RPBE": 3.87, "optB86b-vdW": 3.83}, "Mo-rich": {"r²SCAN": 2.62, "PBEsol": 2.44, "RPBE": 2.62, "optB86b-vdW": 2.45}, "P-rich": {"r²SCAN": 4.03, "PBEsol": 3.97, "RPBE": 3.87, "optB86b-vdW": 3.83}}, "agreement": "r²SCAN, PBEsol, RPBE and optB86b-vdW put its value against pure P from 3.83 to 4.03 eV, a spread of 5% of r²SCAN's value.", "in r²SCAN": {"guest's nearest atoms' distances, Å": {"Mo": [2.61, 2.61, 2.61, 2.61, 2.61, 2.61], "P": [3.11, 3.11, 3.23, 3.23, 3.23, 3.23, 3.23, 3.23]}, "guest's Bader charge, e": -0.12, "guest's Bader volume, Å³": 15.9, "guest's moment, μB": 0.0, "relaxation volume, Å³": 8.4, "those distances in the perfect crystal, Å": {"Mo": [2.45, 2.45, 2.45, 2.45, 2.45, 2.45], "P": [3.18, 3.18]}, "guest's distance from the site, Å": 0.0, "largest move of a host atom, Å": 0.16, "strain energy of the fixed cell, eV": 0.03, "atoms around the guest (x y z from it, Å)": "Mo 0.00 -2.01 -1.67; Mo 1.74 1.00 1.67; Mo 1.74 1.00 -1.67; Mo -1.74 1.00 -1.67; Mo 0.00 -2.01 1.67; Mo -1.74 1.00 1.67; P 0.00 0.00 -3.11; P 0.00 0.00 3.11; P 3.23 0.01 0.00; P 1.60 -2.80 0.00; P 1.62 2.79 0.00; P -1.61 -2.80 0.00; P -1.62 2.79 0.00; P -3.23 0.01 0.00"}}, "added, as an interstitial": {"solution energy, eV": {"r²SCAN": 8.1, "PBEsol": 7.86, "RPBE": 7.74, "optB86b-vdW": 7.77}, "agreement": "r²SCAN, PBEsol, RPBE and optB86b-vdW put it from 7.74 to 8.10 eV, a spread of 4% of r²SCAN's value.", "in r²SCAN": {"form": "The guest is on a site of P, 0.04 Å from its centre. An atom of P (2.5 Å from the guest) lies off the sites, 2.2 Å from an atom of Mo.", "guest's nearest atoms' distances, Å": {"P": [2.47, 3.08, 3.17, 3.2, 3.2], "Mo": [2.58, 2.6, 2.63, 2.63, 2.73, 2.73]}, "guest's Bader charge, e": -0.06, "guest's Bader volume, Å³": 15.4, "guest's moment, μB": 0.0, "relaxation volume, Å³": 25.4, "atoms around the guest (x y z from it, Å)": "P 1.64 -0.95 1.59; Mo -1.71 0.99 -1.66; Mo -1.71 0.99 1.69; Mo 1.78 1.00 -1.65; Mo 0.02 -2.04 -1.65; Mo 1.74 1.26 1.69; Mo -0.22 -2.13 1.69; P 0.04 -0.02 -3.08; P -0.04 0.03 3.17; P -1.59 2.78 0.01; P -3.20 -0.01 0.01; P 1.65 2.87 -0.06; P -1.66 -2.86 -0.06; P 3.32 0.01 0.00; P 1.65 -2.88 0.00", "strain energy of the fixed cell, eV": 0.25}}}, "compared": {"Mo-rich": {"lowest of these sites": {"r²SCAN": "P site", "PBEsol": "P site", "RPBE": "P site", "optB86b-vdW": "P site"}, "each route's highest saddle over the guest on its lowest site, eV": {"as an interstitial": {"r²SCAN": 6.6, "PBEsol": 6.63, "RPBE": 6.39, "optB86b-vdW": 6.53}, "by Mo vacancies": {"r²SCAN": 6.95, "PBEsol": 7.59, "RPBE": 6.58, "optB86b-vdW": 7.08}, "by P vacancies": {"r²SCAN": 3.58, "PBEsol": 3.45, "RPBE": 3.19, "optB86b-vdW": 3.52}}, "lowest of these routes": {"r²SCAN": "by P vacancies", "PBEsol": "by P vacancies", "RPBE": "by P vacancies", "optB86b-vdW": "by P vacancies"}}, "P-rich": {"lowest of these sites": {"r²SCAN": "Mo site", "PBEsol": "Mo site", "RPBE": "Mo site", "optB86b-vdW": "Mo site"}, "each route's highest saddle over the guest on its lowest site, eV": {"as an interstitial": {"r²SCAN": 6.94, "PBEsol": 6.78, "RPBE": 6.58, "optB86b-vdW": 6.69}, "by Mo vacancies": {"r²SCAN": 4.46, "PBEsol": 4.68, "RPBE": 4.26, "optB86b-vdW": 4.49}, "by P vacancies": {"r²SCAN": 6.74, "PBEsol": 6.64, "RPBE": 5.89, "optB86b-vdW": 6.41}}, "lowest of these routes": {"r²SCAN": "by Mo vacancies", "PBEsol": "by Mo vacancies", "RPBE": "by Mo vacancies", "optB86b-vdW": "by Mo vacancies"}}}, "notes_on_the_results": {"doubts": ["The route by Mo vacancies has doubts, which its own record lists."]}, "run_times": ["r²SCAN relaxation of the perfect supercell, in our DFT code (128 atoms): 72 s on 16 vCPUs (AMD EPYC).", "r²SCAN single points at the full cutoff, on the fine mesh with a search for lower electronic states, and on the coarse mesh, in our DFT code (128 atoms): 1,116 s on 16 vCPUs (Intel Xeon).", "single points in PBEsol, RPBE, optB86b-vdW, in our DFT code (128 atoms): 131 s on 8 vCPUs (AMD EPYC).", "relaxations of a reference crystal or molecule in each functional, in our DFT code, 8 runs (1 to 8 atoms): 5 to 62 s each on 8 vCPUs (AMD EPYC, Intel Xeon 6975P-C, Intel Xeon Platinum 8488C).", "a search for single sites' forms with the learned potential PET-OMat-S 1.0, which only proposes structures, 2 runs (128 atoms): 53 to 55 s each on 4 vCPUs (AMD EPYC).", "r²SCAN relaxations of one site, in our DFT code, 2 runs (128 atoms): 125 to 139 s each on 8 vCPUs (AMD EPYC 9755).", "r²SCAN single points at the full cutoff, on the fine mesh with a search for lower electronic states, and on the coarse mesh, in our DFT code, 7 runs (128 to 129 atoms): 33 to 50 s each on one H100.", "single points in PBEsol, RPBE, optB86b-vdW, in our DFT code, 3 runs (128 to 129 atoms): 10 to 40 s each on one H100.", "a search for forms and paths with the learned potential PET-OMat-S 1.0, which only proposes structures (129 atoms): 1,168 s on 8 vCPUs (AMD EPYC).", "a stretch of the search for the lowest path, which is many r²SCAN relaxations and elastic bands, in our DFT code (129 atoms): 177 s on one H100."]}